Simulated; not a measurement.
{"formula": "Hf3TaFe4", "space_group": "P4/mmm", "property": "relaxed structure and formation energy", "method": {"name": "r²SCAN", "program": "our DFT code", "known_error": "On magnetic metals in our tests, it missed measured formation enthalpies by 0.08 eV per atom and volumes by 2% on average. Its competing phases and elements may have used any of our builds. Put on one zero, their energies agreed within 0.13 meV per atom in nine of ten, but about one magnetic run in fifty ended in another state."}, "notes": ["A learned potential took the relaxation's first steps, and DFT finished it. No distortion of lower symmetry was looked for, except any that an order of spins or orbitals brings, so the crystal may be unstable against one.", "The values with spin–orbit coupling rest on a further run, with no atom moved and the spins started along c. All the others leave it out. In our tests on six compounds, our DFT code and VASP differed by 0.01 eV per atom on average in the coupling's effect on the formation energy.", "The hull is built from a list of measured and predicted phases of these elements, in the same method. Most of those were relaxed by a learned potential and then loosely by DFT, which in a few left the potential's cell as it was.", "In our tests the cohesive energies of 22 transition metals missed by 0.4 eV per atom on average, and a compound carries its elements' errors in proportion.", "The states at the Fermi level are averaged over about 0.1 eV.", "A label such as Hf1 counts that element's sites, in the structure's order.", "The formation energy is relative to hcp Hf, bcc Ta and ferromagnetic bcc Fe.", "Our list of phases has no other structure of this formula, so none was compared.", "r²SCAN puts the magnetic metals Cr, Fe and Co too low in energy beside many of their compounds, so one that has been made can seem unstable, most of all where that element is among its competing phases. In our tests, the formation energies of CoSb, Co₂P, Zr₂Co, HfCo₂, FeGe, FeSi and Cr₃Si lay about 0.1 to 0.2 eV per atom above measured ones, but those of Pt's alloys with Cr or Fe (CrPt₃, FePt, FePt₃ and Fe₃Pt) lay about as far below.", "r²SCAN can give a metal moments that are too large, or that the real one lacks, and can choose the wrong order."], "caution": "Some of these results are doubtful; see the notes after them.", "values": {"formation_energy_eV_per_atom": -0.113, "energy_above_hull_meV_per_atom": 81, "cohesive_energy_eV_per_atom": 5.83, "band_gap_eV": 0.0, "states_at_fermi_level_per_eV_per_atom": 0.45, "unenhanced_sommerfeld_coefficient_mJ_per_K2_per_mol_of_atoms": 1.06, "density_g_per_cm3": 12.87, "volume_Å3_per_atom": 15.16, "magnetic_order": "antiferromagnetic", "kind_of_order_is_decided_in_this_method": true, "net_moment_μB_per_formula_unit": 0.0, "formation_energy_with_spin_orbit_eV_per_atom": -0.126, "band_gap_with_spin_orbit_eV": 0.0, "states_at_fermi_level_with_spin_orbit_per_eV_per_atom": 0.43, "dimensions_of_bonding": 3, "is_polar": false, "nearest_neighbours_Å": {"Ta–Fe": 2.64, "Hf–Fe": 2.69}, "neighbours": {"Hf1": "8 Fe at 2.72 Å and 6 Hf (4 at 3.10 and 2 at 3.16 Å)", "Hf2": "8 Fe (4 at 2.69 and 4 at 2.76 Å), 5 Hf (4 at 3.10 and 1 at 3.16 Å) and 1 Ta at 3.14 Å", "Ta": "8 Fe at 2.64 Å, 4 Ta at 3.10 Å and 2 Hf at 3.14 Å", "Fe1": "8 Hf (4 at 2.69 and 4 at 2.72 Å) and 6 Fe (4 at 3.10, 1 at 3.20 and 1 at 3.23 Å)", "Fe2": "4 Ta at 2.64 Å, 4 Hf at 2.76 Å and 5 Fe (1 at 2.94 and 4 at 3.10 Å)"}, "lowest_mixture_of_other_formulas": [{"formula": "HfFe2", "space_group": "Fd-3m", "share_of_atoms": 0.75, "formation_energy_eV_per_atom": -0.256, "structure_is_from": "the Materials Project"}, {"formula": "Ta", "space_group": "P-42_1m", "share_of_atoms": 0.125, "formation_energy_eV_per_atom": -0.01, "lies_below_the_elements_reference": true, "structure_is_from": "the Materials Project"}, {"formula": "Hf", "share_of_atoms": 0.125}], "energy_above_that_mixture_meV_per_atom": 81}, "structure": {"cell": {"a": 3.104, "c": 12.589}, "sites": [["Hf", "1a", 0, 0, 0], ["Hf", "2g", 0, 0, 0.2508], ["Ta", "1b", 0, 0, 0.5], ["Fe", "2h", 0.5, 0.5, 0.127], ["Fe", "2h", 0.5, 0.5, 0.3834]], "relaxed_in": "r²SCAN", "before_relaxation": {"source": "a calculated one from the Alexandria database", "space_group": "P4/mmm", "cell": {"a": 3.108, "c": 12.541}, "sites": [["Hf", "1a", 0, 0, 0], ["Hf", "2g", 0, 0, 0.2517], ["Ta", "1b", 0, 0, 0.5], ["Fe", "2h", 0.5, 0.5, 0.127], ["Fe", "2h", 0.5, 0.5, 0.3826]]}}, "notes_on_the_results": {"notes": ["The relaxed crystal is itself among the listed phases, one from Alexandria.", "In its magnetic order, a distortion strains the crystal by up to 0.9%, which is averaged out in the structure that is given."]}, "run_times": {"relaxation_and_ground_state": ["The learned potential PET-OMat, first guess at the structure, which DFT may not use (8 atoms): 11 s on 4 vCPUs (AMD EPYC).", "Our DFT code, r²SCAN single point, 5 runs (spin-polarised): from 26 s (16 atoms, 128 k-points, light settings) to 3.2 min (8 atoms, 72 k-points) on 4 vCPUs, summing to 8.8 min.", "Our DFT code, r²SCAN relaxation, 11 runs (spin-polarised): from 13 s (8 atoms, 288 k-points, 5 steps) to 1.7 min (16 atoms, 392 k-points, 4 steps) on 16 vCPUs, summing to 9.2 min.", "Our DFT code, r²SCAN single point, 28 runs: from 13 s (8 atoms, 72 k-points, spin-polarised) to 1.8 min (16 atoms, 128 k-points, spin-polarised, light settings) on 4 vCPUs, summing to 24 min.", "Our DFT code, r²SCAN single point, 11 runs (16 atoms, spin-polarised): from 8 s to 2.0 min (both of those: 128 k-points, light settings) on 16 vCPUs, summing to 7.4 min.", "Our DFT code, r²SCAN single point with band energies (16 atoms, 392 k-points, bands at 190 k-points, spin-polarised): 3.4 min on 16 vCPUs (Intel Xeon).", "Our DFT code, r²SCAN single point with density of states (16 atoms, 135 k-points, 1,080-point k-mesh for the density of states, spin-polarised): 67 s on 16 vCPUs (Intel Xeon).", "Our DFT code, r²SCAN+SOC single point with density of states (16 atoms, 135 k-points, 1,080-point k-mesh for the density of states): 8.7 min on 16 vCPUs (Intel Xeon).", "Together these used 10 vCPU-hours."]}}